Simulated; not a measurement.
{"formula": "IrGe", "space_group": "Pnma", "property": "relaxed structure and ground state", "method": {"name": "PBE+D3", "program": "dft", "in_general": "The crystal is relaxed with density functional theory in a plane-wave PAW code, using PBE+D3, with spin. That is PBE, a GGA functional, with the D3(BJ) correction for dispersion forces. DFT starts from a learned potential's guess (PET-MAD or PET-OMat) where that lies near the starting structure, and from the starting structure too where the guess goes far. A few collinear magnetic orders are tried wherever a moment survives, and the relaxation keeps the starting symmetry unless such an order lowers it. All this is at 0 K, for perfectly ordered crystals, without zero-point energy, spin–orbit coupling or a Hubbard U."}, "structure": {"cell": {"a": 5.585, "b": 3.537, "c": 6.282}, "sites": [["Ir", "4c", 0.005, 0.25, 0.2054], ["Ge", "4c", 0.1899, 0.25, 0.5764]], "relaxed_in": "PBE+D3", "starting_structure": "a measured one from the Crystallography Open Database", "before_relaxation": {"space_group": "Pnma", "cell": {"a": 5.611, "b": 3.49, "c": 6.281}, "sites": [["Ir", "4c", 0.01, 0.25, 0.192], ["Ge", "4c", 0.185, 0.25, 0.59]]}}, "values": {"volume_Å3_per_atom": 15.51, "density_g_per_cm3": 14.18, "formation_energy_eV_per_atom": -0.329, "band_gap_eV": 0.0, "magnetic_order": "none"}, "measured": ["Measured at an unlisted temperature: a = 5.611 Å, b = 3.490 Å and c = 6.281 Å (Wyckoff, Crystal Structures, volume 1, 1963; COD 9008933). The relaxed volume is 0.9% larger. In the measured cell, the relaxed fractional coordinates put every atom within 0.09 Å of its measured place."], "notes_on_the_results": {"notes": ["Relaxed IrGe: space group Pnma, 8 atoms in the primitive cell, 15.51 Å³ per atom, 14.18 g/cm³", "Neighbours: Ir has 6 Ge at 2.49 to 2.59 Å and 4 Ir (2 at 2.85 and 2 at 3.13 Å). Ge has 6 Ir at 2.49 to 2.59 Å and 2 Ge at 2.92 Å.", "Formation energy: −0.329 eV per atom, from fcc Ir (space group Fm-3m) and Ge (space group Fd-3m).", "Magnetism: no moments. No lower state came from starting with parallel spins.", "Band gap (PBE+D3): none, so it is a metal. The density of states at the Fermi level, averaged over about 0.1 eV, is 0.56 per eV per atom."]}, "run_times": {"this_calculation": ["PBE+D3 single point, 5 runs (8 atoms): from 5 s (240 k-points, light settings) to 10 s (672 k-points) on 4 vCPUs (AMD EPYC), summing to 36 s.", "PBE+D3 relaxation (8 atoms, 320 k-points, 7 steps): 14 s on 4 vCPUs (AMD EPYC).", "PBE+D3 single point with band energies (8 atoms, 360 k-points, bands at 307 k-points): 15 s on 4 vCPUs (AMD EPYC).", "s-dftd3, D3 dispersion energies at several volumes (8 atoms): 1 s on 4 vCPUs (AMD EPYC).", "Together these used 4.4 vCPU-minutes."]}}